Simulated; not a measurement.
{"formula": "Ti2PdIn", "space_group": "P4/mmm", "property": "optical response and colour of a metal", "method": {"name": "r²SCAN", "program": "dft", "known_error": "In our tests on 21 metals, its reflectance near 633 nm missed the measured one by 4 percentage points in the median, but by 19 to 28 in copper, TiN and AuAl₂, and in an earlier test by 38 in VN."}, "notes": ["The spectrum is that of independent particles, without local fields or spin–orbit coupling. The free electrons' damping isn't calculated, but taken as 0.1 eV. The transitions between bands are smeared by 0.1 eV, and their lifetimes, which would smooth peaks and dips, are left out.", "A reflectance is a flat surface's at normal incidence, and the colour is that of its mirror reflection in daylight. They and ε are means over polarisations. The film is free-standing and has that mean ε, and the sunlight is AM1.5G. The sphere is far smaller than the wavelength, and a value for a range is a mean over photon energy.", "These are the figures of the magnetic order that is given, and can change much with that order. The plasma energy and colour can be far off if the moments are false.", "The lowest plasmon is taken as the first energy at which ε₁ rises through zero with an ε₂ under 2, or under 5 if that zero is sharp. The strongest peak of energy loss can lie far higher. Over 8 eV ε₁ often grazes zero, so the plasmon can be many eV wide, and another zero could have counted. Its energy hasn't been tested against measurement.", "The remaining notes are on the crystal's structure and ground state.", "r²SCAN can give a metal moments that are too large, or that the real one lacks, and can choose the wrong order."], "caution": "The crystal's structure or ground state is in some doubt; see the notes after the results.", "values": {"unscreened_plasma_energy_of_free_electrons_eV": 4.25, "least_unscreened_plasma_energy_over_polarisations_eV": 3.64, "polarisation_of_plasmon_and_onset": "across c", "lowest_plasmon_eV": 12.95, "interband_onset_eV": null, "reflectance_percent": {"450 nm": 48, "550 nm": 49, "633 nm": 50, "650 nm": 51}, "permittivity_at_633_nm": {"ε1": -0.32, "ε2": 16}, "interband_ε2": {"0.5 eV": 75, "0.75 eV": 41, "1 eV": 26, "1.25 eV": 19, "1.5 eV": 20, "2 eV": 15, "3 eV": 11, "5 eV": 9.8}, "plasmonic_quality_−ε1/ε2_at_633_nm": 0.02, "colour_CIELAB": {"L*": 76, "a*": 0, "b*": 1, "C*": 1}, "sunlight_absorbed_by_an_opaque_piece_percent": 43, "daylight_through_a_10_nm_film_percent": 28, "width_of_hyperbolic_range_eV": 0.0, "absorption_of_a_small_sphere_in_water_um2_per_um3": {"400 to 700 nm": 18, "700 to 1350 nm": 6.7}, "mean_interband_ε2_from_800_to_2500_nm": 32}, "structure": {"cell": {"a": 4.038, "c": 4.229}, "sites": [["Ti", "2e", 0, 0.5, 0.5], ["Pd", "1a", 0, 0, 0], ["In", "1c", 0.5, 0.5, 0]], "relaxed_in": "r²SCAN", "starting_structure": "a calculated one from the Alexandria database"}, "ground_state": {"method": "r²SCAN", "program": "dft", "energy_above_hull_meV_per_atom": 11, "magnetic_order": "antiferromagnetic", "kind_of_order_is_decided_in_this_method": false}, "notes_on_the_results": {"notes": ["The free electrons' plasma energy is 4.25 eV (4.5 across c and 3.6 along c). The plasmon is given for light polarised across c, where the crystal conducts best. That polarisation's ε₁ first rises through zero at 2.03 eV, but with an ε₂ of 16 that is too damped to count as a plasmon. The lowest zero that is sharp, or has little loss, is the plasmon at 12.95 eV.", "For light polarised across c, the ε₂ of the transitions between bands is already over 1 at 0.3 eV, the lowest energy that is looked at, so no onset is given. A clear window, in which it stays under 1 just above the plasmon, is looked for only where the plasmon lies under 5 eV.", "At 633 nm, depending on the polarisation, it reflects 51% across c and 49% along c, a contrast of 2 points.", "The absorption of a small sphere of it in water has no strong, clear peak between 0.5 and 5 eV, but rises to 47 μm² per μm³ by 5 eV. The sphere's plasmon needs ε₁ near −3.5 and a small ε₂.", "From 3.75 eV to 5.28 eV, ε₁ is negative for one polarisation and positive for another, and that is the widest of several such stretches. But to count as hyperbolic it has to be larger in size than ε₂ in both, and no such range is 0.05 eV wide. Within that stretch it comes nearest at 5.17 eV, where ε is −1.8 + 9.8i across c and 2.0 + 11i along c.", "The remaining notes are on the crystal's structure and ground state.", "The magnetic order is undecided, since the lowest states are too close to rank with confidence."]}, "run_times": {"this_property": ["r²SCAN single point with independent-particle optics (8 atoms, 1,728 k-points, 130 bands, k·p interpolation between the k-points, spin-polarised): 1.8 min on 16 vCPUs (AMD EPYC)."]}}